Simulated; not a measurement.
{"formula": "Co2ZrAl", "space_group": "Fm-3m", "property": "optical response and colour of a metal", "method": {"name": "r²SCAN", "program": "dft", "known_error": "In our tests on 21 metals, its reflectance near 633 nm missed the measured one by 4 percentage points in the median, but by 19 to 28 in copper, TiN and AuAl₂, and in an earlier test by 38 in VN."}, "notes": ["The spectrum is that of independent particles, without local fields or spin–orbit coupling. The free electrons' damping isn't calculated, but taken as 0.1 eV. The transitions between bands are smeared by 0.1 eV, and their lifetimes, which would smooth peaks and dips, are left out.", "A reflectance is a flat surface's at normal incidence, and the colour is that of its mirror reflection in daylight. They and ε are means over polarisations. The film is free-standing and has that mean ε, and the sunlight is AM1.5G. The sphere is far smaller than the wavelength, and a value for a range is a mean over photon energy.", "These are the figures of the magnetic order that is given, and can change much with that order. The plasma energy and colour can be far off if the moments are false. Its magnetic order, with its orbitals, has less symmetry than the structure, and so adds to any difference between polarisations. Domains, or warmth, would average that part out.", "The lowest plasmon is taken as the first energy at which ε₁ rises through zero with an ε₂ under 2, or under 5 if that zero is sharp. The strongest peak of energy loss can lie far higher. Over 8 eV ε₁ often grazes zero, so the plasmon can be many eV wide, and another zero could have counted. Its energy hasn't been tested against measurement.", "The remaining notes are on the crystal's structure and ground state.", "r²SCAN can give a metal moments that are too large, or that the real one lacks, and can choose the wrong order."], "caution": "The crystal's structure or ground state is in some doubt; see the notes after the results.", "structure": {"cell": {"a": 6.08}, "sites": [["Co", "8c", 0.25, 0.25, 0.25], ["Zr", "4a", 0, 0, 0], ["Al", "4b", 0.5, 0.5, 0.5]], "relaxed_in": "r²SCAN", "starting_structure": "a calculated one from the Materials Project"}, "values": {"unscreened_plasma_energy_of_free_electrons_eV": 3.92, "polarisation_of_plasmon_and_onset": "in the direction in which the crystal conducts best", "lowest_plasmon_eV": 16.03, "interband_onset_eV": null, "reflectance_percent": {"450 nm": 49, "550 nm": 45, "633 nm": 45, "650 nm": 46}, "permittivity_at_633_nm": {"ε1": 10, "ε2": 18}, "interband_ε2": {"0.5 eV": 12, "0.75 eV": 11, "1 eV": 9.2, "1.25 eV": 13, "1.5 eV": 16, "2 eV": 17, "3 eV": 19, "5 eV": 11}, "colour_CIELAB": {"L*": 73, "a*": 0, "b*": -4, "C*": 4}, "sunlight_absorbed_by_an_opaque_piece_percent": 51, "daylight_through_a_10_nm_film_percent": 24, "width_of_hyperbolic_range_eV": null, "absorption_of_a_small_sphere_in_water_um2_per_um3": {"400 to 700 nm": 9.6, "700 to 1350 nm": 5.5}, "mean_interband_ε2_from_800_to_2500_nm": 12}, "ground_state": {"method": "r²SCAN", "program": "dft", "energy_above_hull_meV_per_atom": 0, "magnetic_order": "antiferromagnetic"}, "notes_on_the_results": {"notes": ["The free electrons' plasma energy is 3.92 eV (4.7 along a, 4.7 along b and 1.1 along c). The plasmon is given for light polarised in the direction in which the crystal conducts best. That polarisation's ε₁ first rises through zero at 1.07 eV, but with an ε₂ of 11 that is too damped to count as a plasmon. The lowest zero that is sharp, or has little loss, is the plasmon at 16.03 eV.", "Up to 8 eV, the mean ε₂ of the transitions between bands has local peaks of 19 at 1.8 eV and 22 at 2.6 eV. For light polarised in the direction in which the crystal conducts best, the ε₂ of the transitions between bands is already over 1 at 0.3 eV, the lowest energy that is looked at, so no onset is given. A clear window, in which it stays under 1 just above the plasmon, is looked for only where the plasmon lies under 5 eV.", "At 633 nm, by axis, ε is 8.2 + 14i along a, 8.2 + 14i along b and 15 + 26i along c. Depending on the polarisation, the reflectance runs from 42 to 53%, a contrast of 11 points.", "Between 0.5 and 5 eV, a small sphere of it in water absorbs with its most prominent peak at 1.04 eV, where its cross-section for each volume is 6.8 μm² per μm³ and ε is −1.5 + 11i for the polarisation that absorbs most. By 5 eV that cross-section has risen further, to 49. The sphere's plasmon needs ε₁ near −3.5 and a small ε₂.", "From 0.3 eV, the lowest energy that is looked at, to 0.78 eV the crystal is hyperbolic: ε₁ is negative for one polarisation and positive for another, and in both larger in size than ε₂. The loss matters least at 0.34 eV, where ε is −149 + 69i along a and 20 + 9.4i along c. Its upper end is set by the negative ε₁, where ε is −17 + 17i along a.", "The order of its spins splits polarisations that the structure makes alike, so its contrast between polarisations and any hyperbolic range may owe something to that order, and aren't given as values.", "The remaining notes are on the crystal's structure and ground state.", "In its magnetic order, a distortion strains the crystal by up to 2.1%, which is averaged out in the structure that is given."]}, "run_times": {"this_property": ["r²SCAN single point with independent-particle optics (8 atoms, 768 k-points, 66 empty bands, spin-polarised): 21 min on 4 vCPUs (AMD EPYC)."]}}